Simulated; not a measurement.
{"material": "amorphous SiO₂/largely crystalline HfO₂ with an oxide layer of 75% Sr and 25% Ge", "family": "dipole layers between amorphous silica and largely crystalline hafnia", "design": {"dopant": "Ge", "codopant": "Sr", "share": 75}, "added_cations_1e14_per_cm2": {"Ge": 1.81, "Sr": 5.44}, "method": "Learned potentials made this structure. NEP89 quenched the two films, and PET-MAD relaxed them, and then, with every mass set to 25 u, melted the middle of the stack at 5000 K, held it at 3200 K for 4.5 ps, cooled it to 1400 K in 9 ps and then to 100 K, and relaxed it. r²SCAN at 500 eV (PAW, Γ point, dipole correction) then relaxed it for up to 12 steps, towards 0.12 eV/Å. Atoms tagged 0 stayed where the potentials put them, and those tagged 2 moved as one body. The undoped stacks' and crystalline oxides' values were calculated beforehand in the DFT code, with the same PAW files. A threshold shift is the vacuum step of a blank, which is the same stack with a layer of HfO₂, less this stack's.", "check_against_measurements": "This method missed its check: for six elements, differences between mean shifts were 0.32 V off, where 0.25 was allowed and predicting no change gives 0.44. That supports a large change's direction, and not its size. The other quantities are unchecked. No measured shift was compared for Ge. Measured with Sr alone, in other stacks: the most negative of five caps of unknown dose (Kirsch et al., Applied Physics Letters, 2008), whose shifts were 0.25 to 0.6 V in size (Sivasubramani et al., VLSI Symposium 2007).", "limits": "There is no silicon channel, gate metal or fixed charge, and the layer was put at the interface by hand. The potentials have no explicit long-range electrostatics. PET-MAD's energies favour large dipoles more than r²SCAN's do, so it probably exaggerates differences between layers. The slab's free faces can set its gap. The melt's height is fixed by an assumed volume for each oxide, which the added thickness mostly repeats.", "note": "This is one small glass. Its step scatters from glass to glass by 0.6 to 1.2 V, depending on the layer, so only the mean of many is a prediction. A state's shares are as the DFT code divides it among the atoms, and another division would give other shares.", "zero_of_the_shifts": "The blank only adds HfO₂ to HfO₂, which should shift nothing, yet its vacuum step lies 0.26 ± 0.05 V from that of the stack with no layer, for an unknown cause. So the zero of these shifts is unsure by about that much, and those from the blank were mostly more negative than the measured ones.", "threshold_shift_of_all_cells_V": {"mean": -0.923, "standard_error": 0.083, "cells": 128, "mean_from_the_stack_with_no_layer": -0.659}, "r2SCAN": {"vacuum_step_hafnia_less_silica_eV": -1.05, "slab_gap_eV": 3.787, "highest_filled_state_shares": {"Si": 0.02, "O": 0.95, "Hf": 0.0, "Sr": 0.02, "Ge": 0.0}, "lowest_empty_state_shares": {"Si": 0.0, "O": 0.49, "Hf": 0.29, "Sr": 0.01, "Ge": 0.2}, "threshold_shift_V": -0.802, "largest_force_left_eV_per_angstrom": 0.051, "dopants": {"Ge": {"effective_coordination_number": 3.84, "oxygen_bond_angstrom": 1.788, "share_of_its_oxygens_on_Si": 0.0, "share_of_its_oxygens_on_Hf": 0.88}, "Sr": {"effective_coordination_number": 5.06, "oxygen_bond_angstrom": 2.488, "share_of_its_oxygens_on_Si": 0.62, "share_of_its_oxygens_on_Hf": 0.46}}, "Si_O_Si_bridges": 44, "oxygens_on_one_Si": 9, "O_O_bonds": 0}, "structure_from_the_learned_potentials": {"cell_angstrom": [10.5, 10.5, 29.0], "elements": "Si Si Si O O O O O Si O O O O O O O O O Si O Si O O O Si O O O O O Si O Si O O Si Si O Si Si Si O O O Si O O O Si O O Si O Si Si O O O O O O O O Si O O O Si Si O Si Si Hf O O Hf Hf O Hf O O O O O O Hf O Hf O Hf Hf O O Hf Hf O O O O Hf O O Hf O O O O Hf Hf Hf O Hf O O O O O Hf O O O O O Hf O Hf Hf O Hf O O O Hf O Hf O O O O O Hf O O O Sr O O O O Sr Sr Sr Ge Sr O Sr O O Ge O O O", "tags": "101000110010010110110100101010110101100011110110011011010001100101011000122122212221121222221212122211121121112211112121112121221111222221211121111111111111111111", "positions_angstrom": [[5.474, 8.491, 13.288], [5.356, 6.507, 5.864], [5.591, 1.48, 9.165], [4.18, 5.397, 5.702], [1.628, 4.806, 5.631], [1.114, 8.47, 7.798], [4.985, 2.366, 10.372], [5.262, 9.375, 11.932], [8.049, 5.33, 6.075], [6.78, 2.412, 8.528], [9.06, 1.804, 13.111], [6.089, 2.103, 6.011], [2.906, 4.525, 7.927], [2.446, 6.277, 14.334], [0.042, 10.028, 5.999], [0.028, 4.617, 11.988], [5.98, 6.969, 13.122], [6.75, 5.894, 5.27], [2.854, 5.556, 9.185], [9.956, 10.004, 12.278], [1.043, 8.726, 6.205], [5.538, 8.006, 9.76], [2.514, 9.02, 5.646], [9.442, 9.755, 8.332], [0.3, 1.899, 9.505], [4.476, 9.098, 7.55], [7.398, 0.462, 11.772], [7.927, 3.803, 6.584], [3.195, 2.777, 12.143], [8.487, 1.21, 6.78], [0.148, 4.73, 10.44], [1.052, 2.224, 13.352], [0.017, 8.71, 8.955], [3.937, 8.427, 13.907], [3.513, 2.834, 5.99], [10.247, 1.763, 14.267], [8.949, 0.728, 11.784], [0.571, 7.324, 5.545], [4.574, 1.642, 6.363], [4.758, 7.742, 8.384], [4.36, 3.57, 11.261], [9.531, 1.338, 10.381], [6.077, 0.021, 9.614], [5.424, 4.099, 12.334], [0.358, 5.767, 5.984], [0.296, 3.479, 9.422], [1.562, 1.636, 10.496], [5.62, 6.753, 7.446], [9.351, 6.058, 8.51], [1.419, 5.69, 9.95], [9.104, 5.162, 9.829], [4.083, 9.208, 5.969], [3.871, 4.851, 10.315], [0.972, 9.474, 11.9], [9.804, 0.37, 7.203], [9.641, 7.434, 9.268], [4.896, 7.964, 5.244], [0.142, 5.61, 7.605], [4.504, 1.344, 7.968], [7.626, 8.427, 11.078], [1.355, 8.211, 12.857], [0.369, 1.413, 7.907], [4.37, 0.25, 5.545], [2.42, 7.86, 14.106], [9.456, 5.36, 5.249], [0.847, 9.152, 10.306], [3.315, 7.041, 8.55], [1.972, 1.71, 12.072], [6.364, 9.32, 10.71], [8.207, 6.273, 7.396], [3.06, 4.377, 6.303], [7.349, 2.369, 6.992], [6.216, 7.38, 18.314], [9.892, 5.24, 23.7], [6.395, 8.047, 23.755], [8.156, 0.2, 19.601], [1.145, 9.198, 23.324], [9.894, 10.49, 23.701], [8.142, 3.947, 23.328], [4.401, 3.436, 17.032], [1.144, 7.728, 21.933], [1.142, 5.203, 21.742], [2.892, 5.24, 23.695], [9.788, 3.86, 19.44], [8.95, 6.027, 15.178], [2.894, 1.364, 22.225], [1.366, 8.973, 18.159], [8.145, 9.197, 23.328], [6.39, 2.797, 23.756], [6.392, 1.361, 22.23], [1.143, 3.948, 23.323], [8.141, 2.476, 21.942], [6.225, 4.027, 19.385], [2.894, 6.614, 22.225], [10.032, 7.696, 18.301], [4.652, 10.453, 21.743], [4.843, 1.123, 18.112], [2.894, 8.05, 23.751], [4.649, 5.204, 21.744], [4.644, 3.948, 23.326], [2.697, 1.194, 19.801], [4.527, 6.19, 18.616], [1.052, 10.422, 19.654], [8.144, 7.727, 21.939], [6.34, 9.294, 14.384], [8.23, 6.722, 18.207], [8.142, 5.2, 21.745], [2.902, 7.645, 18.702], [0.903, 10.068, 16.393], [3.051, 2.322, 17.979], [4.646, 7.728, 21.937], [9.891, 1.362, 22.228], [3.054, 9.15, 19.98], [9.938, 6.306, 20.075], [6.72, 3.98, 15.386], [6.548, 6.489, 20.124], [8.143, 10.451, 21.746], [8.16, 5.132, 19.566], [6.393, 5.238, 23.702], [9.92, 1.163, 20.189], [8.051, 1.598, 18.075], [6.374, 6.491, 16.449], [1.142, 10.453, 21.741], [9.83, 2.669, 17.737], [9.896, 8.049, 23.751], [4.835, 10.257, 19.55], [4.647, 9.198, 23.326], [1.141, 2.477, 21.934], [1.178, 4.928, 19.551], [2.501, 0.902, 16.605], [6.386, 1.015, 20.212], [9.678, 9.197, 19.552], [6.395, 6.611, 22.229], [4.644, 2.478, 21.936], [9.893, 6.612, 22.227], [6.394, 10.488, 23.704], [2.895, 10.49, 23.694], [1.191, 6.397, 18.116], [2.891, 2.8, 23.749], [6.693, 9.24, 19.112], [6.265, 2.633, 17.13], [8.149, 4.195, 17.484], [9.894, 2.799, 23.753], [2.626, 6.397, 20.21], [0.438, 4.916, 14.242], [2.097, 0.096, 12.34], [6.149, 1.407, 15.7], [3.202, 3.923, 19.604], [1.998, 8.707, 15.421], [4.542, 10.138, 15.897], [8.617, 8.553, 14.455], [6.832, 6.186, 11.029], [7.682, 5.306, 16.095], [4.798, 5.408, 14.587], [4.561, 8.661, 17.914], [6.568, 2.064, 13.48], [1.274, 3.45, 17.972], [9.761, 8.726, 16.619], [4.705, 4.823, 19.794], [10.036, 2.789, 15.523], [0.256, 0.863, 17.894], [10.332, 0.267, 14.844]]}, "structure_after_r2SCAN": {"cell_angstrom": [10.5, 10.5, 29.0], "elements": "Si Si Si O O O O O Si O O O O O O O O O Si O Si O O O Si O O O O O Si O Si O O Si Si O Si Si Si O O O Si O O O Si O O Si O Si Si O O O O O O O O Si O O O Si Si O Si Si Hf O O Hf Hf O Hf O O O O O O Hf O Hf O Hf Hf O O Hf Hf O O O O Hf O O Hf O O O O Hf Hf Hf O Hf O O O O O Hf O O O O O Hf O Hf Hf O Hf O O O Hf O Hf O O O O O Hf O O O Sr O O O O Sr Sr Sr Ge Sr O Sr O O Ge O O O", "tags": "101000110010010110110100101010110101100011110110011011010001100101011000122122212221121222221212122211121121112211112121112121221111222221211121111111111111111111", "positions_angstrom": [[5.107, 8.418, 13.04], [5.356, 6.507, 5.864], [5.617, 1.422, 9.13], [4.18, 5.397, 5.702], [1.628, 4.806, 5.631], [1.114, 8.47, 7.798], [4.979, 2.246, 10.373], [5.126, 9.453, 11.763], [8.049, 5.33, 6.075], [6.78, 2.412, 8.528], [8.847, 2.028, 12.648], [6.089, 2.103, 6.011], [2.906, 4.525, 7.927], [2.158, 6.311, 14.178], [0.042, 10.028, 5.999], [0.03, 4.732, 12.009], [5.443, 6.877, 12.788], [6.75, 5.894, 5.27], [2.823, 5.576, 9.158], [9.857, 10.197, 11.885], [1.043, 8.726, 6.205], [5.599, 7.989, 9.719], [2.514, 9.02, 5.646], [9.442, 9.755, 8.332], [0.232, 1.974, 9.435], [4.476, 9.098, 7.55], [7.313, 0.34, 11.551], [7.927, 3.803, 6.584], [3.063, 2.747, 11.975], [8.487, 1.21, 6.78], [0.186, 4.797, 10.467], [0.854, 2.299, 13.165], [0.017, 8.71, 8.955], [3.518, 8.505, 13.475], [3.513, 2.834, 5.99], [9.925, 1.924, 13.901], [8.807, 0.859, 11.45], [0.571, 7.324, 5.545], [4.574, 1.642, 6.363], [4.758, 7.742, 8.384], [4.272, 3.506, 11.131], [9.281, 1.553, 10.062], [6.136, -0.052, 9.466], [5.327, 4.062, 12.183], [0.358, 5.767, 5.984], [0.501, 3.532, 9.491], [1.337, 1.431, 10.48], [5.62, 6.753, 7.446], [9.351, 6.058, 8.51], [1.42, 5.79, 9.952], [9.14, 5.114, 9.794], [4.083, 9.208, 5.969], [3.835, 4.804, 10.228], [0.852, 9.552, 11.808], [9.804, 0.37, 7.203], [9.614, 7.443, 9.271], [4.896, 7.964, 5.244], [0.142, 5.61, 7.605], [4.504, 1.344, 7.968], [7.524, 8.343, 11.255], [0.922, 8.316, 12.872], [0.369, 1.413, 7.907], [4.37, 0.25, 5.545], [2.117, 7.877, 13.959], [9.456, 5.36, 5.249], [0.918, 9.094, 10.26], [3.315, 7.041, 8.55], [1.828, 1.696, 12.003], [6.378, 9.346, 10.702], [8.207, 6.273, 7.396], [3.06, 4.377, 6.303], [7.349, 2.369, 6.992], [5.72, 7.523, 17.603], [9.389, 5.447, 23.002], [5.893, 8.254, 23.057], [7.638, 0.325, 18.94], [0.643, 9.405, 22.626], [9.391, 10.697, 23.003], [7.64, 4.155, 22.63], [3.893, 3.548, 16.324], [0.641, 7.935, 21.235], [0.64, 5.411, 21.044], [2.39, 5.448, 22.997], [9.366, 4.054, 18.978], [8.45, 6.09, 14.512], [2.391, 1.572, 21.527], [0.805, 9.097, 17.636], [7.643, 9.404, 22.63], [5.888, 3.005, 23.058], [5.89, 1.568, 21.532], [0.641, 4.155, 22.625], [7.639, 2.684, 21.244], [5.748, 4.182, 18.628], [2.392, 6.821, 21.527], [9.551, 7.855, 17.667], [4.15, 10.661, 21.045], [4.301, 1.271, 17.49], [2.392, 8.258, 23.053], [4.146, 5.412, 21.046], [4.142, 4.155, 22.628], [2.152, 1.417, 19.157], [4.013, 6.353, 17.887], [0.575, 10.592, 19.004], [7.642, 7.934, 21.241], [5.967, 9.09, 14.221], [7.733, 6.953, 17.568], [7.64, 5.408, 21.047], [2.412, 7.829, 17.93], [0.482, 10.148, 15.823], [2.537, 2.477, 17.317], [4.144, 7.936, 21.239], [9.389, 1.569, 21.53], [2.588, 9.343, 19.25], [9.459, 6.522, 19.395], [6.401, 3.926, 14.962], [5.998, 6.614, 19.422], [7.64, 10.659, 21.048], [7.725, 5.339, 18.901], [5.89, 5.445, 23.004], [9.407, 1.424, 19.435], [7.542, 1.737, 17.432], [5.897, 6.408, 15.892], [0.64, 10.66, 21.043], [9.358, 2.759, 17.372], [9.394, 8.257, 23.053], [4.371, 10.378, 18.889], [4.145, 9.405, 22.628], [0.639, 2.684, 21.236], [0.735, 5.116, 18.882], [2.015, 1.071, 15.933], [5.884, 1.198, 19.522], [9.147, 9.391, 18.891], [5.892, 6.819, 21.531], [4.142, 2.686, 21.238], [9.39, 6.82, 21.529], [5.892, 10.695, 23.006], [2.392, 10.698, 22.996], [0.678, 6.512, 17.379], [2.389, 3.007, 23.051], [6.218, 9.389, 18.461], [5.755, 2.678, 16.589], [7.946, 4.434, 16.959], [9.392, 3.007, 23.055], [2.116, 6.637, 19.491], [0.133, 5.061, 14.332], [1.993, 0.104, 12.387], [5.669, 1.438, 15.172], [2.743, 4.131, 18.916], [1.868, 8.694, 15.346], [4.044, 10.281, 15.293], [8.272, 8.566, 13.718], [6.69, 6.093, 10.99], [7.286, 5.355, 15.534], [4.339, 5.211, 14.268], [4.118, 8.826, 17.266], [6.386, 2.082, 13.107], [0.779, 3.618, 17.338], [9.423, 8.742, 15.898], [4.258, 5.028, 19.086], [9.591, 2.902, 15.132], [-0.172, 0.947, 17.245], [9.882, 0.388, 14.354]]}, "run_times": ["melt and quench of 2 cells with the learned potential PET-MAD, 64 runs (162 atoms): 2,434 to 6,188 s each on 4 vCPUs (AMD EPYC, Intel Xeon).", "r²SCAN relaxation, 128 runs (162 atoms): 106 to 1,242 s each on 16 vCPUs (AMD EPYC, Intel Xeon).", "HSE06 single point, 4 runs (162 atoms): 413 to 866 s each on 16 vCPUs (AMD EPYC, Intel Xeon)."]}